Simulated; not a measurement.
{"film": "amorphous InGaZnO₄ (cooled at 270 K/ps)", "defect": "one added H", "method": "Plane-wave PAW DFT in VASP 6.6.1, with the potentials In_d, Ga_d_GW, Zn, O and H, at 450 eV, in a periodic amorphous cell of about 72 metal atoms, made self-consistent at the one k-point (¼, ¼, ¼). Each run begins with a rough one in PBEsol, which in a charged cell gives a BRMIX warning, as it starts from neutral atoms. Every run is a single point at a structure that r²SCAN relaxed in our DFT code, in a cell that a learned potential had quenched. A defect's structure is a minimum from a search about one site. It needn't be the lowest there, nor its charge the stable one. The cell has one defect for about 100 O, and a uniform background cancels any charge. Its O are matched to the perfect film's by the least movement, which also names any vacant site, and a distance from the defect is from the nearest of that site and its H. r²SCAN and LAK are meta-GGAs, and HSE06 is a screened hybrid. A shift is a core electron's binding energy, as XPS sees it, less its element's mean in the perfect cell. An initial-state shift has no hole, and is that of the depth of r²SCAN's 1s level, for the metals too. A shift with the hole comes from the cost in total energy of taking an electron from one atom's O 1s, In 3d, Ga 2p or Zn 2p shell and out of the cell, while the valence electrons relax, without spin, and the atoms and the other core electrons are held. That cost less the 1s level's depth is set against its mean over eight O, or two atoms of that metal, drawn at random from the perfect cell, and the difference is added to the initial-state shift. A defect's cell is aligned with the perfect one on the levels of the half of the atoms that lie furthest from the defect. The atoms described are any hydroxyl's O, the nearest metal to any H on metal and, where electrons are trapped, the nearby metal or pair of metals whose spheres gain most s electrons in r²SCAN. Beside an H, those must also match the metals that hold the electrons in our DFT code. If that leaves no O or no metal, the most changed one is added, which is that within 4 Å whose 1s level the defect moves most, up or down. In, Ga and Zn count as bonded to O within 2.65, 2.35 and 2.5 Å, and to H within 2.45, 2.2 and 2.25, and H to O within 1.3.", "film's_making": "The film is modelled by 8 cubic, periodic and stoichiometric cells of 168 atoms, with no surface and no hydrogen of their own. A learned potential cooled each from a melt, at 270 K/ps from 1,900 to 700 K, at no pressure. r²SCAN relaxed the cells to zero pressure, though a cube keeps a shear stress of about 1 GPa, and aged them: it put a vacancy (neutral, and +2) or a proton at each O, or a hydride beside each metal atom, relaxed, undid that and relaxed again, and kept any form that was over 0.04 eV lower with no O–O or metal–metal bond. A wider search can still find lower ones. A sputtered or ALD film isn't made so, and its structure may differ.", "known_errors": "An initial-state shift can have the wrong sign beside a defect: in our first 450 or so defects, r²SCAN's hole added 0.4 to 1.0 eV at a hydroxyl, and took 0.3 to 1.0 eV from a metal with trapped electrons, 0.2 ± 0.1 from a hydride's metal and 0.1 ± 0.2 from an O beside a vacancy. Beside a charged defect that was alone, with no free carriers, the shifts would be roughly 0.2 eV higher for each positive charge and lower for each negative one, which can be 100% of them, and that isn't added. The few drawn atoms leave the zero of the shifts with a hole unsure by about 0.04 eV, or 8% of a shift of 0.5 eV. In five defects' cells, a cutoff of 600 eV or four k-points moved r²SCAN's shifts by at most 0.01 eV, or 2% of their mean size. Between gases, such shifts were within about 5% of those of PySCF with all electrons, though each metal had only two or three gases. No larger cell was tried, and no second code has repeated a film.", "lab_check": "Against hydroxyls' measured O 1s shifts in eight crystalline hydroxides and oxyhydroxides, r²SCAN's were 14% (0.16 eV) off on average, mostly too small, which passes our bar of 25%. LAK's and HSE06's were 12% off. In amorphous InGaZnO₄, ZnGa₂O₄ and ZnAl₂O₄, seven separations of O 1s from a metal's line, less the same in that metal's own oxide, were 92% (0.23 eV) off in r²SCAN, which misses that bar, though the sources themselves scatter by 0.1 to 0.3 eV. The shifts of metal–metal bonds in GaSe and InSe had the right sign and were 33% too small, but are too few for a test. No shift at a vacancy or a hydride was checked.", "series": "XPS shifts: added H atoms in amorphous InGaZnO₄ (cooled at 270 K/ps)", "cell": {"name": "cell 4, site 84", "atoms_with_no_defect": "In24 Ga24 Zn24 O96", "side_Å": 12.87, "film's_density_g/cm³": 5.75}, "charge": "+1", "hydrogen_is": "a hydroxyl", "atoms_within_4_Å_of_the_defect_or_described_below,_by_their_numbers_in_this_cell,_xyz_in_Å": "H 168: 0.00 0.00 0.00; O 129: -0.84 -0.49 -0.07; O 159: 2.23 -0.14 0.04; O 144: -0.67 2.20 -0.52; Ga 33: -2.14 1.04 -0.54; Zn 51: -0.74 -1.85 1.46; Zn 65: 1.82 -1.08 -1.55; O 118: 0.84 0.53 -2.44; In 1: -0.81 -0.91 -2.62; Zn 70: 0.21 2.68 1.08; O 137: 1.19 1.62 2.32; O 111: 1.19 -2.33 1.99; O 93: -2.28 0.63 -2.38; Zn 54: 0.73 2.73 -1.84; O 84: -0.66 -0.92 3.21; Zn 56: 2.81 -1.34 1.40; Ga 27: 3.27 1.38 -0.19; O 134: 2.07 2.89 -0.20; Ga 37: 0.18 0.75 3.57; O 112: 0.83 -2.34 -2.76; O 94: -3.69 -0.24 -0.39; O 85: -1.90 -2.64 -2.00; O 103: -2.19 -3.13 1.12", "about_this_form": ["A wider search in r²SCAN has since found a lower form at this site and charge.", "The film doesn't go back once this defect is undone, so its changes include a lasting rearrangement."], "atoms": [{"line": "O 1s of atom 129", "is": "a hydroxyl's O", "neighbours_(and_how_many_O_each_metal_has)": "Zn at 2.05 Å (4 O), Ga at 2.06 Å (5 O), In at 2.59 Å (6 O); H at 0.976 Å", "from_the_defect_Å": 0.98, "in_the_perfect_film": "Ga at 1.95 Å (5 O), Zn at 1.98 Å (4 O), Zn at 2.10 Å (5 O), In at 2.37 Å (6 O)", "moved_from_there_Å": 0.25, "initial-state_shift_in_r²SCAN_eV": 1.11, "of_which_the_change_from_the_perfect_film_eV": 0.95, "shift_with_the_hole_eV": {"r²SCAN": 1.75, "LAK": 1.91, "HSE06": 1.77}}, {"line": "Zn 2p of atom 70", "is": "the most changed metal within 4 Å", "neighbours": "O at 1.89, 1.90, 1.95 and 2.27 Å; nearest metal Zn at 2.97 Å", "from_the_defect_Å": 2.9, "in_the_perfect_film": "O at 1.95, 1.97, 2.04, 2.10 and 2.43 Å; nearest metal Zn at 2.84 Å", "moved_from_there_Å": 1.72, "initial-state_shift_in_r²SCAN_eV": 0.25, "of_which_the_change_from_the_perfect_film_eV": 0.34, "shift_with_the_hole_eV": {"r²SCAN": 0.2, "LAK": 0.2, "HSE06": 0.2}}], "other_atoms_within_4_Å": {"columns": "the atom (and its neighbours), its distance from the defect in Å, its initial-state shift in r²SCAN, and the change in that from the perfect film, in eV", "rows": ["O 159 (GaZn2, was GaZn3) 2.23 -0.02 -0.49", "O 144 (InGaZn2) 2.36 -0.49 0.04", "Ga 33 (5 O) 2.44 -0.08 -0.04", "Zn 51 (4 O) 2.47 0.28 0.24", "Zn 65 (4 O) 2.62 0.23 0.00", "O 118 (In2Zn2) 2.64 0.09 0.14", "In 1 (6 O) 2.89 0.47 0.20", "O 137 (Ga2Zn) 3.07 0.64 0.20", "O 111 (In2Zn2) 3.28 0.43 0.21", "O 93 (InGa2Zn) 3.36 0.74 0.03", "Zn 54 (6 O) 3.37 -0.24 0.12", "O 84 (InGa2Zn) 3.40 0.13 0.06", "Zn 56 (4 O) 3.41 0.07 0.03", "Ga 27 (4 O) 3.55 -0.08 -0.10", "O 134 (Ga2Zn2) 3.56 0.45 0.21", "Ga 37 (4 O) 3.65 0.14 0.03", "O 112 (In3Zn2, was InZn2) 3.71 0.05 0.21", "O 94 (InGa3) 3.72 0.60 0.10", "O 85 (In3Zn) 3.82 0.31 0.09", "O 103 (In2Zn2) 3.98 0.17 0.13"]}, "initial-state_shifts_in_r²SCAN_of_the_cell's_95_O_other_than_a_hydroxyl's": {"mean_change_from_the_perfect_film_of_the_12_within_4_Å_eV": 0.08, "greatest_eV": {"here": 0.74, "at_the_same_sites_in_the_perfect_film": 0.72}, "number_over_+0.8_eV": {"here": 0, "at_the_same_sites_in_the_perfect_film": 0}}, "rough_addition_to_the_shifts_beside_the_defect_if_it_were_alone,_with_no_background_or_free_carriers,_as_a_point_charge_in_the_film's_calculated_static_permittivity_eV": 0.21, "mean_seconds_for_one_hole_on_16_vCPUs,_with_the_last_two_starting_from_r²SCAN's_orbitals": {"the start in PBEsol": 360, "r²SCAN": 482, "LAK": 558, "HSE06": 2928}, "run_times": ["r²SCAN ground state, with core levels and field gradients, in VASP, 2 runs (168 to 169 atoms): 773 to 827 s each on 16 vCPUs (AMD EPYC, Intel Xeon).", "single points with a core hole in r²SCAN, then LAK, then HSE06, in VASP, 2 runs (169 atoms): 2,921 to 5,736 s each on 16 vCPUs (AMD EPYC).", "LAK ground state, with core levels and field gradients, in VASP (169 atoms): 862 s on 16 vCPUs (AMD EPYC).", "HSE06 ground state, with core levels and field gradients, in VASP (169 atoms): 3,586 s on 16 vCPUs (AMD EPYC)."]}